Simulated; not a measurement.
{"formula": "NiCu4Al5", "space_group": "C2/m", "property": "relaxed structure and formation energy", "method": {"name": "r²SCAN", "program": "dft", "known_error": "On alloys and other crystals with few anions or none in our tests, it missed measured formation enthalpies by 0.05 eV per atom and volumes by 1.5% on average. Its competing phases and elements may have used any of our builds. Put on one zero, their energies agreed within 0.13 meV per atom in nine of ten, but about one magnetic run in fifty ended in another state."}, "notes": ["A learned potential took the relaxation's first steps, and DFT finished it. No distortion of lower symmetry was looked for, except any that an order of spins or orbitals brings, so the crystal may be unstable against one.", "The hull is built from a list of measured and predicted phases of these elements, in the same method. Most of those were relaxed by a learned potential and then loosely by DFT, which in a few left the potential's cell as it was.", "In our tests the cohesive energies of 22 transition metals missed by 0.4 eV per atom on average, and a compound carries its elements' errors in proportion.", "The states at the Fermi level are averaged over about 0.1 eV.", "A label such as Cu1 counts that element's sites, in the structure's order.", "The formation energy is relative to ferromagnetic fcc Ni, fcc Cu and fcc Al.", "Our list of phases has no other structure of this formula, so none was compared."], "values": {"formation_energy_eV_per_atom": -0.314, "energy_above_hull_meV_per_atom": 31, "cohesive_energy_eV_per_atom": 4.13, "band_gap_eV": 0.0, "states_at_fermi_level_per_eV_per_atom": 0.23, "unenhanced_sommerfeld_coefficient_mJ_per_K2_per_mol_of_atoms": 0.55, "density_g_per_cm3": 5.54, "volume_Å3_per_atom": 13.43, "magnetic_order": "none", "dimensions_of_bonding": 3, "is_polar": false, "nearest_neighbours_Å": {"Cu–Al": 2.38, "Ni–Al": 2.44}, "neighbours": {"Ni": "6 Al (4 at 2.44 and 2 at 2.47 Å) and 4 Cu (2 at 2.54 and 2 at 2.58 Å)", "Cu1": "7 Al at 2.51 to 2.70 Å, 1 Ni at 2.54 Å and 3 Cu (1 at 2.56 and 2 at 2.58 Å)", "Cu2": "7 Al at 2.38 to 2.83 Å, 3 Cu (1 at 2.56 and 2 at 2.58 Å) and 1 Ni at 2.58 Å", "Al1": "6 Cu (2 at 2.38 and 4 at 2.55 Å) and 6 Al (4 at 2.85 and 2 at 2.89 Å)", "Al2": "5 Cu at 2.42 to 2.66 Å, 1 Ni at 2.47 Å and 5 Al (2 at 2.85, 2 at 2.92 and 1 at 3.09 Å)", "Al3": "2 Ni at 2.44 Å, 6 Cu at 2.51 to 2.83 Å and 3 Al (1 at 2.76, 1 at 2.89 and 1 at 3.09 Å)"}, "lowest_mixture_of_other_formulas": [{"formula": "NiCuAl3", "space_group": "P3m1", "share_of_atoms": 0.5, "formation_energy_eV_per_atom": -0.457, "structure_is_from": "our own calculations"}, {"formula": "Cu9Al4", "space_group": "P-43m", "share_of_atoms": 0.26, "formation_energy_eV_per_atom": -0.23, "structure_is_from": "the Materials Project"}, {"formula": "CuAl", "space_group": "C2/m", "share_of_atoms": 0.24, "formation_energy_eV_per_atom": -0.238, "structure_is_from": "the Materials Project"}], "energy_above_that_mixture_meV_per_atom": 31}, "structure": {"cell": {"a": 11.902, "b": 4.015, "c": 6.746, "beta": 123.59}, "sites": [["Ni", "2a", 0, 0, 0], ["Cu", "4i", 0.1129, 0, 0.4481], ["Cu", "4i", 0.2597, 0, 0.2784], ["Al", "2d", 0, 0.5, 0.5], ["Al", "4i", 0.1482, 0, 0.8511], ["Al", "4i", 0.3816, 0, 0.7765]], "relaxed_in": "r²SCAN", "before_relaxation": {"source": "a calculated one, made by putting other elements into a structure from the Materials Project or the Crystallography Open Database and relaxing it with the learned potential PET-OMat", "space_group": "C2/m", "cell": {"a": 11.95, "b": 4.049, "c": 6.779, "beta": 123.46}, "sites": [["Ni", "2a", 0, 0, 0], ["Cu", "4i", 0.1105, 0, 0.4483], ["Cu", "4i", 0.2594, 0, 0.279], ["Al", "2d", 0, 0.5, 0.5], ["Al", "4i", 0.1489, 0, 0.8523], ["Al", "4i", 0.3815, 0, 0.777]]}}, "notes_on_the_results": {"notes": ["No lower state came from starting with parallel or opposed spins."]}, "run_times": {"relaxation_and_ground_state": ["The learned potential PET-OMat, first guess at the structure, which DFT may not use (10 atoms): 9 s on 4 vCPUs (Intel Xeon).", "r²SCAN single point, 5 runs (10 atoms): from 10 s (72 k-points, spin-polarised) to 12 s (288 k-points, light settings) on 4 vCPUs (AMD EPYC), summing to 57 s.", "r²SCAN single point, 9 runs: from 8 s (10 atoms, 270 k-points, spin-polarised, light settings) to 24 s (20 atoms, 144 k-points, spin-polarised, light settings) on 16 vCPUs (AMD EPYC), summing to 2.0 min.", "r²SCAN relaxation, 2 runs (10 atoms): 12 s (288 k-points, 6 steps) and 22 s (675 k-points, 7 steps) on 16 vCPUs (AMD EPYC).", "r²SCAN single point with band energies (10 atoms, 320 k-points, bands at 418 k-points): 16 s on 16 vCPUs (AMD EPYC).", "Together these used 49 vCPU-minutes."]}}